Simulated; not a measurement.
{"title": "Infrared bands before and after a step. SbH₃(g) → SbH₂* + H*, at the two atoms of one dimer (bare Si and bare Si) on Si(001)-2×1", "sort": "dissociative adsorption", "process": "epitaxy on Si from the vapour, or its doping, pretreatment or contamination", "equation": "SbH₃(g) → SbH₂* + H*", "surface": "Si(001)-2×1: rows of dimers, eight to a cell. It is clean. The site is the two atoms of one dimer (Si and Si), which are bare. In the equation, * marks a group on the surface.", "molecules": ["stibine"], "series": [{"series": "dissociative adsorption, as the reaction changes (crystal: Si; face: (001)-2×1; cover of the other sites: none; at the two atoms of one dimer (bare Si and bare Si))", "what_changes": "the reaction", "here": "SbH₃(g) → SbH₂* + H*"}, {"series": "dissociative adsorption, as the crystal changes (reaction: SbH₃(g) → SbH₂* + H*; face: (001)-2×1; cover of the other sites: none; site: the two atoms of one dimer)", "what_changes": "the crystal", "here": "Si, at the two atoms of one dimer (bare Si and bare Si)"}, {"series": "dissociative adsorption, as the face changes (reaction: SbH₃(g) → SbH₂* + H*; crystal: Si; cover of the other sites: none)", "what_changes": "the face", "here": "(001)-2×1, at the two atoms of one dimer (bare Si and bare Si)"}, {"series": "dissociative adsorption, as the cover of the other sites changes (reaction: SbH₃(g) → SbH₂* + H*; crystal: Si; face: (001)-2×1; at the two atoms of one dimer (bare Si and bare Si))", "what_changes": "the cover of the other sites", "here": "none"}, {"series": "dissociative adsorption, as the site changes (reaction: SbH₃(g) → SbH₂* + H*; crystal: Si; face: (001)-2×1; cover of the other sites: none)", "what_changes": "the site", "here": "at the two atoms of one dimer (bare Si and bare Si)"}, {"series": "dissociative adsorption, as the site's atoms change (reaction: SbH₃(g) → SbH₂* + H*; crystal: Si; face: (001)-2×1; cover of the other sites: none; site: the two atoms of one dimer)", "what_changes": "the site's atoms", "here": "at the two atoms of one dimer (bare Si and bare Si)"}], "method": {"structures": "The slab has 7 atomic layers, and was built at the bulk's r²SCAN+rVV10 lattice constants. Its lowest two layers are held, as is the underside's ending of H. The top's reconstruction and cover were chosen, and weren't tested against others. A learned potential (or in a few steps a rule) proposed the step's product, and r²SCAN+rVV10 in our DFT code relaxed it and the surface before the step. Lower forms may exist. The periodic cell is 15.37 by 15.37 Å at 90°, with about 10 Å of vacuum along z. For this record each method relaxed all but the 64 held atoms again, in that same cell, by our quasi-Newton optimiser on VASP's forces, to 0.015 eV/Å unless a doubt says otherwise.", "dft": "Plane-wave PAW DFT in VASP 6.6.1, with a cutoff of 520 eV, the single k-point (0.25, 0.25), Gaussian smearing of 0.02 eV, a dipole correction, and no spin unless a note says so. A value is r²SCAN+rVV10's unless it names another method.", "vibrations": "Each method's force constants are from central differences of its forces, at ±0.03 Å, or ±0.015 Å for an H on C, N, O, F or another H. Only the atoms whose positions are listed move: the added and the reacting groups, some other groups whose bond to H the step stretches, shortens or turns, and some of the atoms that hold them. The others are held in place, and atoms that a translation of the slab relates share their constants.", "bands": "A band gathers nearby modes with one assignment, and gives their summed intensity and their mean wavenumber, weighted by the intensities of r²SCAN+rVV10's modes. Another method's modes, and those with every moving H replaced by D, are matched by overlap, and left out where that is poor. Modes under 300 cm⁻¹ aren't given, nor the slab's own, nor most that are dark because like groups move out of phase. A band's coupling is the kinetic energy that the held neighbours would have as free masses, as a share of its own. It's stated from 4%, where the band is less sure, and the band is left out from 8%, or from 30% for a ligand's own motion. Some that are given still lie among the slab's own phonons, and would mix with them.", "assignments": "Our code makes the assignments, by each bond's share of the potential energy and the bends' kinetic energies. Shares are rough for bends, and for bonds in a ring or a bridge, so a name with a share under half is unsure too. “On” lists a group's bonded neighbours, and a dash says nothing of a bond's order. A force constant is the Cartesian one between the bond's two atoms, along the bond, and not a valence one.", "intensities": "An intensity is the usual double-harmonic one, per mole of cells, for only the named directions of the field. The normal one is from the slope of the whole cell's dipole, so it includes the slab's screening, and is that for a field in the vacuum. That slope is found from the forces in fields of ±0.1 V/Å. The in-plane one sums both directions, from PBEsol's Born charges by perturbation theory, with no dipole correction. These are rough on so few k-points, and what their sum misses zero by is taken off the slab's own heavy atoms. ", "anharmonicity": "“With anharmonicity” is an estimate for stretches of H, which takes each bond as a Morse oscillator whose exponent is from DFT's forces at ±0.06 Å, with one exponent for all of a carbon's H. It's rough for hydrogen-bonded groups."}, "known_errors": ["Against 31 measured bands of groups on semiconductors, r²SCAN+rVV10's wavenumbers (with anharmonicity for stretches of H, and otherwise harmonic) are a median 0.6% off, or 12 cm⁻¹, with 12 too high. 30 are within 6%, and the worst is 7% off. Of 23 differences of 20 cm⁻¹ or more between like bands, 23 have the right sign, and their median error is 30%. That passed our marks, which were a median of 2.5%, nine in ten within 6%, four signs in five, and differences to 50%.", "Intensities weren't checked on surfaces. In 21 measured bands of 8 small gases, r²SCAN+rVV10's are a median 18% off, and lie between 0.7 and 1.6 times the measured ones, which are themselves unsure by 10 to 20%.", "On 10 structures, letting one more shell of atoms move moved the bands above 1200 cm⁻¹ by a median of under 0.1% (at most 0.9%), and moved or split the lower ones by a median 0.7% (at most 7.4%). The former's intensities of over 10 km/mol changed by a median of under 1% (at most 87%).", "On 10 structures, a cutoff of 800 eV with finer grids (or on a metal a finer k-mesh and semicore shells) moved the bands above 1200 cm⁻¹ by a median 0.4% (at most 0.9%), and moved or split the lower ones by a median 0.2% (at most 2.1%). The former's intensities of over 10 km/mol changed by a median 3% (at most 25%).", "Wavenumbers are unscaled, and are for this one structure at rest, with its periodic images moving in phase. Overtones, Fermi resonances, line widths, temperature, other conformers and sites, and coupling to groups that are held are all left out."], "after_the_step": {"moving_atoms": "Si₂SbH₃", "modes_given": "8 of 18", "bands": [{"assignment": "Si–H stretch of SiH on three Si", "at": "Si11", "modes": 1, "harmonic_per_cm": {"r²SCAN+rVV10": 2162, "rev-vdW-DF2": 2083, "PBEsol": 2100}, "with_anharmonicity_per_cm": 2082, "harmonic_with_D_per_cm": 1556, "normal_intensity_km_per_mol": {"r²SCAN+rVV10": 11, "rev-vdW-DF2": 11, "PBEsol": 9.0}, "in_plane_intensity_km_per_mol": {"PBEsol": 15}, "bond_Å": {"r²SCAN+rVV10": 1.491, "rev-vdW-DF2": 1.505, "PBEsol": 1.505}, "force_constant_eV_per_Å2": 16.2}, {"assignment": "Sb–H stretch of SbH₂ on Si", "at": "Sb145", "modes": 1, "harmonic_per_cm": {"r²SCAN+rVV10": 1914, "rev-vdW-DF2": 1823, "PBEsol": 1838}, "with_anharmonicity_per_cm": 1841, "harmonic_with_D_per_cm": 1359, "normal_intensity_km_per_mol": {"r²SCAN+rVV10": 4.8, "rev-vdW-DF2": 4.2, "PBEsol": 2.9}, "in_plane_intensity_km_per_mol": {"PBEsol": 130}, "bond_Å": {"r²SCAN+rVV10": 1.724, "rev-vdW-DF2": 1.745, "PBEsol": 1.739}, "force_constant_eV_per_Å2": 13.2}, {"assignment": "Sb–H stretch of SbH₂ on Si", "at": "Sb145", "modes": 1, "harmonic_per_cm": {"r²SCAN+rVV10": 1863, "rev-vdW-DF2": 1763, "PBEsol": 1746}, "with_anharmonicity_per_cm": 1779, "harmonic_with_D_per_cm": 1323, "normal_intensity_km_per_mol": {"r²SCAN+rVV10": 2.2, "rev-vdW-DF2": 2.2, "PBEsol": 2.3}, "in_plane_intensity_km_per_mol": {"PBEsol": 7.6}, "bond_Å": {"r²SCAN+rVV10": 1.729, "rev-vdW-DF2": 1.751, "PBEsol": 1.75}, "force_constant_eV_per_Å2": 12.7}, {"assignment": "scissor of SbH₂ on Si", "at": "Sb145", "modes": 1, "harmonic_per_cm": {"r²SCAN+rVV10": 811, "rev-vdW-DF2": 780, "PBEsol": 772}, "harmonic_with_D_per_cm": 576, "normal_intensity_km_per_mol": {"r²SCAN+rVV10": 0.0, "rev-vdW-DF2": 0.0, "PBEsol": 0.1}, "in_plane_intensity_km_per_mol": {"PBEsol": 51}}, {"assignment": "bend of SiH on three Si", "at": "Si11", "modes": 2, "harmonic_per_cm": {"r²SCAN+rVV10": 624, "rev-vdW-DF2": 596, "PBEsol": 586}, "range_per_cm": [619, 625], "harmonic_with_D_per_cm": 460, "normal_intensity_km_per_mol": {"r²SCAN+rVV10": 0.5, "rev-vdW-DF2": 0.5, "PBEsol": 0.4}, "in_plane_intensity_km_per_mol": {"PBEsol": 850}}, {"assignment": "rock of SbH₂ on Si", "at": "Sb145", "modes": 1, "harmonic_per_cm": {"r²SCAN+rVV10": 535, "rev-vdW-DF2": 514, "PBEsol": 519}, "harmonic_with_D_per_cm": 414, "normal_intensity_km_per_mol": {"r²SCAN+rVV10": 4.0, "rev-vdW-DF2": 4.8, "PBEsol": 6.8}, "in_plane_intensity_km_per_mol": {"PBEsol": 19}}, {"assignment": "wag of SbH₂ on Si", "at": "Sb145", "modes": 1, "harmonic_per_cm": {"r²SCAN+rVV10": 512, "rev-vdW-DF2": 492, "PBEsol": 481}, "harmonic_with_D_per_cm": 401, "normal_intensity_km_per_mol": {"r²SCAN+rVV10": 9.8, "rev-vdW-DF2": 8.7, "PBEsol": 6.2}, "in_plane_intensity_km_per_mol": {"PBEsol": 36}}], "agreement": "rev-vdW-DF2's wavenumbers lie a mean 4.3% below r²SCAN+rVV10's, and it agrees on the order of 5 of 5 pairs of bands 20 to 200 cm⁻¹ apart. PBEsol's wavenumbers lie a mean 4.7% below r²SCAN+rVV10's, and it agrees on the order of 5 of 5 pairs of bands 20 to 200 cm⁻¹ apart.", "positions_Å": "Si11 8.49 7.68 13.74; Si12 10.89 7.68 13.72; Sb145 11.81 7.52 16.15; H146 7.92 7.68 15.12; H147 11.83 9.24 16.27; H148 13.41 7.52 15.50"}, "difference_spectrum": {"about": "r²SCAN+rVV10's harmonic spectrum of the moving groups alone, after the step less before, for a field along the normal, with Gaussian lines 20 cm⁻¹ wide at half height. These are its largest peaks above 950 cm⁻¹ that come from the bands given, each as the km/mol of one line of the same height. A band that only shifts makes a loss beside a gain, though one of the two can be too low or too weak to be listed. Gases aren't included. Nor are any groups that were held, whose intensities can change by as much or more, as an adsorbate screens or turns them.", "peaks": [{"per_cm": 2162, "gain": 11, "mostly": "Si–H stretch of SiH on three Si"}, {"per_cm": 1914, "gain": 4.8, "mostly": "Sb–H stretch of SbH₂ on Si"}, {"per_cm": 1863, "gain": 2.2, "mostly": "Sb–H stretch of SbH₂ on Si"}]}, "notes": ["No bands were calculated before the step, where the reacting site has only bare atoms."], "run_times": ["r²SCAN+rVV10 relaxation in VASP, after a rough warm-up in PBEsol (148 atoms): 915 s on 32 vCPUs (AMD EPYC).", "r²SCAN+rVV10 force constants and dipole derivatives by finite differences in VASP, after a rough warm-up in PBEsol, 2 runs (148 atoms): 5,274 to 10,090 s each on 32 vCPUs (AMD EPYC).", "r²SCAN+rVV10 forces in two fields along the normal in VASP, after a rough warm-up in PBEsol (148 atoms): 829 s on 32 vCPUs (AMD EPYC).", "rev-vdW-DF2 relaxation in VASP, after a rough warm-up in PBEsol (148 atoms): 1,477 s on 16 vCPUs (Intel Xeon).", "rev-vdW-DF2 force constants and dipole derivatives by finite differences in VASP, after a rough warm-up in PBEsol (148 atoms): 14,137 s on 16 vCPUs (AMD EPYC).", "rev-vdW-DF2 forces in two fields along the normal in VASP, after a rough warm-up in PBEsol (148 atoms): 1,146 s on 16 vCPUs (AMD EPYC).", "PBEsol relaxation in VASP, after a rough warm-up in PBEsol (148 atoms): 1,086 s on 16 vCPUs (AMD EPYC).", "PBEsol force constants and dipole derivatives by finite differences in VASP, after a rough warm-up in PBEsol (148 atoms): 6,523 s on 16 vCPUs (AMD EPYC).", "PBEsol Born charges by perturbation theory in VASP, after a rough warm-up in PBEsol (148 atoms): 2,421 s on 16 vCPUs (Intel Xeon).", "PBEsol forces in two fields along the normal in VASP, after a rough warm-up in PBEsol (148 atoms): 1,151 s on 16 vCPUs (Intel Xeon)."]}